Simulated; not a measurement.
{"formula": "Mg2Cr2O7", "space_group": "P-1", "property": "magnetocrystalline anisotropy and orbital moments", "method": {"name": "r²SCAN with spin–orbit coupling, in the projected form, by second variation", "program": "dft", "known_error": "Our tests hardly cover such a crystal, and so don't give its error. r²SCAN has no unique form for spins that can tilt. On 60 random magnets with small cells, in the DFT code but with older PAW data and coarser k-meshes, the spin–orbit part in its multicollinear form, which we trust less, differed from the projected form's by a median of 21%, and had the other sign for 6. In the projected form, second variation came within 10% of self-consistent runs for 56 of the 58 of those that had both."}, "notes": ["These values belong to the calculated collinear order, which may well not be the real one, and another order would have others.", "The anisotropy is for 0 K, and includes the dipolar energy. We haven't tested the orbital moments against measurements.", "An element's sites are numbered as they come in the structure.", "The remaining notes are on the crystal's structure and ground state.", "r²SCAN+U can choose the wrong magnetic order, or give one to a crystal that really has none."], "caution": "Some of these results are doubtful; see the notes after them.", "values": {"anisotropy_constant_MJ_per_m3": 0.025, "anisotropy_energy_meV_per_magnetic_atom": 0.02, "easy_axis": "[−0.22 1 −0.53]", "hard_axis": "[−0.29 1 0.55]", "direction_is_clear_of_the_known_error": false, "spin_magnetisation_T": 0.18, "orbital_moments_μB": {"spins along [−0.22 1 −0.53]": {"Cr1": -0.027, "Cr2": -0.003}, "spins along [1 0.37 0.14]": {"Cr1": -0.026, "Cr2": -0.003}}}, "structure": {"cell": {"a": 4.9, "b": 5.409, "c": 10.525, "alpha": 103.39, "beta": 101.01, "gamma": 97.87}, "sites": [["Mg", "2i", 0.0089, 0.2836, 0.0814], ["Mg", "2i", 0.0768, 0.2927, 0.588], ["Cr", "2i", 0.3403, 0.3202, 0.8789], ["Cr", "2i", 0.4654, 0.1408, 0.3544], ["O", "2i", 0.1149, 0.4623, 0.7774], ["O", "2i", 0.1725, 0.0724, 0.9269], ["O", "2i", 0.2089, 0.064, 0.4316], ["O", "2i", 0.2678, 0.6325, 0.5418], ["O", "2i", 0.2874, 0.5657, 0.0378], ["O", "2i", 0.3408, 0.2512, 0.2331], ["O", "2i", 0.4098, 0.1219, 0.7049]], "relaxed_in": "r²SCAN+U (U = 1 eV on Cr)", "starting_structure": "a guess, made by putting other elements into another crystal's structure, and relaxing or resizing it with learned potentials"}, "ground_state": {"method": "r²SCAN+U", "program": "dft", "energy_above_hull_meV_per_atom": 47, "magnetic_order": "ferromagnetic", "kind_of_order_is_decided_in_this_method": false}, "notes_on_the_results": {"notes": ["These values may be far off, even in sign, since it is an insulator whose Cr has 2 of one spin's d orbitals, and none of the other's, over 80% full.", "Spin–orbit coupling is added to the collinear state by second variation. In r²SCAN the spin moments within atomic spheres are Cr1 1.44, Cr2 0.11 μB. This calculation leaves out the U, so its moments and gap differ from the ground state's. Without spin–orbit coupling, and on a rough k-mesh, the gap is about 0.2 eV.", "The easiest direction comes out as [−0.22 1 −0.53]. Spins along [1 0.37 0.14] cost 0.0205 meV per magnetic atom more, and along [−0.29 1 0.55], the hardest, 0.1591. The barrier between the first two is K = 0.0251 MJ/m³. K is less than semilocal functionals usually miss by in an insulator, so which direction is easier isn't settled.", "In meV per magnetic atom, the energy along [1 0.37 0.14] less that along [−0.22 1 −0.53] is made of +0.0268 from spin–orbit coupling in second variation and −0.0063 from the dipolar fields between the atoms (without a sample's shape). Half the change in each element's spin–orbit energy is Mg −0.0002, Cr +0.0225, O +0.0046. That splits what two elements cause together equally between them, and would add up to the first part if second order were exact.", "Orbital moments are means over a site's atoms, projected on orthogonalised (Löwdin) atomic orbitals, in second variation, and positive where parallel to the atom's spin.", "The anisotropy field 2|K|/M would be 0.354 T and the hardness 1.00, but no field, magnetic hardness or energy product is given as a value, since K's sign isn't settled.", "The dipolar part is summed over the spin density of the run without spin–orbit coupling. It leaves out each atom's field on itself, taking an atom to be all the points that lie nearest to it. With touching spheres as the atoms, it would be −0.0074 meV per magnetic atom, in place of −0.0063.", "In its projected form, r²SCAN sees the spin density only along the direction that is being tested, so a tilt of the spins away from that direction has no exchange field.", "The finest k-mesh has 576 points, with a smearing of 0.05 eV. The directions are compared by their free energies at that smearing. The PAW data and the cutoff, of 594 eV, are the defaults of the DFT code.", "The remaining notes are on the crystal's structure and ground state.", "The magnetic order is undecided, since the lowest states are too close to rank with confidence.", "The gap depends on the order: in r²SCAN+U and on the same k-points, another state, with opposed spins and no net moment, has a gap that is 0.06 eV wider.", "In our tests on oxides of tetravalent or pentavalent Cr, so narrow a gap in r²SCAN with a U was typically a quarter of HSE06's. So it may be several times too narrow, though the only one that we could set against measurement was too wide."]}, "run_times": {"this_property": ["r²SCAN single point (22 atoms, 72 k-points, spin-polarised): 46 s on 8 vCPUs (Intel Xeon).", "NumPy and SciPy, dipolar sum over the spin density: 14 s on 8 vCPUs (Intel Xeon).", "r²SCAN single point with force-theorem magnetic anisotropy, continued from the converged state (22 atoms, 72 k-points, 576-point k-mesh for the non-self-consistent bands, spin-polarised): 8.8 min on 8 vCPUs (Intel Xeon).", "Together these used 78 vCPU-minutes."]}}